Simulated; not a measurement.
{"formula": "Ba5CaGa4", "space_group": "C2/m", "property": "relaxed structure and formation energy", "method": {"name": "r²SCAN", "program": "dft", "known_error": "On alloys and other crystals with few anions or none in our tests, it missed measured formation enthalpies by 0.05 eV per atom and volumes by 1.5% on average. Its competing phases and elements may have used any of our builds. Put on one zero, their energies agreed within 0.13 meV per atom in nine of ten, but about one magnetic run in fifty ended in another state."}, "notes": ["A learned potential took the relaxation's first steps, and DFT finished it. No distortion of lower symmetry was looked for, except any that an order of spins or orbitals brings, so the crystal may be unstable against one.", "The hull is built from a list of measured and predicted phases of these elements, in the same method. Most of those were relaxed by a learned potential and then loosely by DFT, which in a few left the potential's cell as it was.", "A label such as Ba1 counts that element's sites, in the structure's order.", "The formation energy is relative to bcc Ba, fcc Ca and α-Ga.", "Our list of phases has no other structure of this formula, so none was compared."], "caution": "Some of these results are doubtful; see the notes after them.", "structure": {"cell": {"a": 21.5, "b": 4.55, "c": 8.964, "beta": 112.12}, "sites": [["Ba", "2a", 0, 0, 0], ["Ba", "4i", 0.3085, 0, 0.8994], ["Ba", "4i", 0.3543, 0, 0.4665], ["Ca", "2c", 0, 0, 0.5], ["Ga", "4i", 0.124, 0, 0.8106], ["Ga", "4i", 0.4541, 0, 0.2418]], "relaxed_in": "r²SCAN", "before_relaxation": {"source": "a calculated one from the Alexandria database", "space_group": "C2/m", "cell": {"a": 21.493, "b": 4.584, "c": 9.005, "beta": 112.32}, "sites": [["Ba", "2a", 0, 0, 0], ["Ba", "4i", 0.308, 0, 0.8989], ["Ba", "4i", 0.3538, 0, 0.4677], ["Ca", "2c", 0, 0, 0.5], ["Ga", "4i", 0.1248, 0, 0.8129], ["Ga", "4i", 0.4551, 0, 0.244]]}}, "values": {"formation_energy_eV_per_atom": -0.355, "energy_above_hull_meV_per_atom": 57, "cohesive_energy_eV_per_atom": 2.72, "band_gap_eV": 0.0, "states_at_fermi_level_per_eV_per_atom": 0.28, "unenhanced_sommerfeld_coefficient_mJ_per_K2_per_mol_of_atoms": 0.66, "density_g_per_cm3": 4.11, "volume_Å3_per_atom": 40.62, "magnetic_order": "antiferromagnetic", "kind_of_order_is_decided_in_this_method": true, "net_moment_μB_per_formula_unit": 0.0, "dimensions_of_bonding": 3, "is_polar": false, "nearest_neighbours_Å": {"Ga–Ga": 2.76, "Ca–Ga": 3.04, "Ba–Ga": 3.35}, "neighbours": {"Ba1": "6 Ga (4 at 3.53 and 2 at 3.66 Å), 2 Ca at 4.48 Å and 6 Ba (4 at 4.49 and 2 at 4.55 Å)", "Ba2": "4 Ga (2 at 3.35, 1 at 3.46 and 1 at 3.74 Å) and 9 Ba at 4.26 to 4.55 Å", "Ba3": "4 Ga (1 at 3.45, 2 at 3.53 and 1 at 3.96 Å), 2 Ca at 3.79 Å and 5 Ba (1 at 4.35, 2 at 4.42 and 2 at 4.55 Å)", "Ca": "6 Ga (2 at 3.04 and 4 at 3.13 Å) and 4 Ba at 3.79 Å", "Ga1": "2 Ga at 2.76 Å (111° apart), 1 Ca at 3.04 Å and 6 Ba at 3.35 to 3.74 Å", "Ga2": "2 Ga at 2.76 Å (111° apart), 2 Ca at 3.13 Å and 5 Ba (4 at 3.45 to 3.53 and 1 at 3.96 Å)"}, "lowest_mixture_of_other_formulas": [{"formula": "Ba8Ga7", "space_group": "P2_13", "share_of_atoms": 0.773, "formation_energy_eV_per_atom": -0.468, "structure_is_from": "the Materials Project"}, {"formula": "Ca28Ga11", "space_group": "Imm2", "share_of_atoms": 0.139, "formation_energy_eV_per_atom": -0.362, "structure_is_from": "the Materials Project"}, {"formula": "Ba", "share_of_atoms": 0.088}], "energy_above_that_mixture_meV_per_atom": 57}, "notes_on_the_results": {"notes": ["The states at the Fermi level are averaged over about 0.1 eV. Its bands overlap so little that this average may be what gives it most of them, so they and the Sommerfeld coefficient are only rough.", "Only some starts reach its moments, and DFT often gives such a metal moments that the real one lacks, so this one's may not be real.", "It has no gap, as the valence and conduction bands overlap, by at least 0.07 eV."]}, "run_times": {"relaxation_and_ground_state": ["The learned potential PET-MAD, first guess at the structure, which DFT may not use (10 atoms): 13 s on 4 vCPUs (AMD EPYC).", "r²SCAN single point, 2 runs (10 atoms): 13 s (80 k-points, light settings) and 23 s (24 k-points, spin-polarised) on 4 vCPUs.", "r²SCAN single point, 8 runs (spin-polarised, light settings): from 11 s (10 atoms, 80 k-points) to 49 s (20 atoms, 48 k-points) on 16 vCPUs (AMD EPYC), summing to 2.8 min.", "r²SCAN relaxation, 5 runs (10 atoms): from 13 s (240 k-points, 2 steps) to 2.5 min (240 k-points, spin-polarised, 6 steps) on 16 vCPUs (AMD EPYC), summing to 4.7 min.", "r²SCAN single point with band energies, 3 runs (10 atoms, 240 k-points, spin-polarised): from 85 s (bands at 40 k-points) to 2.0 min (bands at 196 k-points) on 16 vCPUs (AMD EPYC), summing to 4.9 min.", "Together these used 3.4 vCPU-hours."]}}